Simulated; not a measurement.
{"formula": "Ba2ZrS4", "space_group": "I4/mmm", "property": "relaxed structure and ground state", "method": {"name": "PBEsol", "program": "dft", "in_general": "The crystal is relaxed with density functional theory in a plane-wave PAW code, using PBEsol, a GGA functional, with spin. DFT starts from a learned potential's guess (PET-MAD or PET-OMat) where that lies near the starting structure, and from the starting structure too where the guess goes far. A few collinear magnetic orders are tried wherever a moment survives, and the relaxation keeps the starting symmetry unless such an order lowers it. All this is at 0 K, for perfectly ordered crystals, without zero-point energy, spin–orbit coupling, a Hubbard U or long-range dispersion forces."}, "structure": {"cell": {"a": 4.926, "c": 15.571}, "sites": [["Ba", "4e", 0, 0, 0.359], ["Zr", "2a", 0, 0, 0], ["S", "4c", 0, 0.5, 0], ["S", "4e", 0, 0, 0.1642]], "relaxed_in": "PBEsol", "starting_structure": "a calculated one from the Materials Project", "before_relaxation": {"space_group": "I4/mmm", "cell": {"a": 4.989, "c": 15.881}, "sites": [["Ba", "4e", 0, 0, 0.3582], ["Zr", "2a", 0, 0, 0], ["S", "4c", 0, 0.5, 0], ["S", "4e", 0, 0, 0.1627]]}}, "values": {"volume_Å3_per_atom": 26.99, "density_g_per_cm3": 4.34, "formation_energy_eV_per_atom": -1.976, "band_gap_eV": 0.46, "least_direct_gap_eV": 0.57, "magnetic_order": "none"}, "notes_on_the_results": {"notes": ["Relaxed Ba₂ZrS₄: space group I4/mmm, 7 atoms in the primitive cell, 26.99 Å³ per atom, 4.34 g/cm³", "Neighbours: Ba has 9 S (1 at 3.03, 4 at 3.30 and 4 at 3.50 Å). Zr has 6 S (4 at 2.46 and 2 at 2.56 Å) [ZrS₆ octahedron]. S1 has 2 Zr at 2.46 Å (180° apart) and 4 Ba at 3.30 Å. S2 has 1 Zr at 2.56 Å and 5 Ba (1 at 3.03 and 4 at 3.50 Å).", "Formation energy: −1.976 eV per atom, from bcc Ba (space group Im-3m), hcp Zr (space group P6_3/mmc) and orthorhombic S₈ (space group Fddd).", "Magnetism: no moments survive from a start with parallel spins.", "Band gap (PBEsol): 0.46 eV, indirect, from the zone-boundary point k = (0.5, 0.5, 0) to Γ. The least direct gap is 0.57 eV, at Γ. Here k is in the reciprocal axes of the conventional cell."]}, "run_times": {"this_calculation": ["PBEsol single point, 3 runs (7 atoms): from 5 s (75 k-points, spin-polarised) to 7 s (243 k-points) on 4 vCPUs, summing to 17 s.", "PBEsol relaxation (7 atoms, 100 k-points, 5 steps): 10 s on 4 vCPUs (Intel Xeon).", "PBEsol single point with band energies, 2 runs (7 atoms, 147 k-points): 7 s (bands at 66 k-points) and 7 s (bands at 7 k-points) on 4 vCPUs.", "Together these used 2.7 vCPU-minutes."]}}